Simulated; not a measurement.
{"formula": "Sr2Ir4SnSb3", "space_group": "P-4m2", "property": "Mössbauer parameters", "of": {"nucleus": "193Ir"}, "method": {"name": "r²SCAN", "program": "dft", "known_error": "These runs use's own PAW data, which differ from the ground state's."}, "notes": ["Spin–orbit coupling is left out, which can move the gradients at and beside Ir, Sn and Sb. In our tests it moved some heavy elements' by next to nothing, and Bi's in Bi₂Se₃ by over half."], "values": {"sites": {"Ir1": {"isomer_shift_mm_per_s": -1.24, "quadrupole_splitting_mm_per_s": -1.26, "Vzz_1e21_V_per_m2": -8.16, "asymmetry": 0, "Vzz_axis": "along c"}, "Ir2": {"isomer_shift_mm_per_s": -1.22, "quadrupole_splitting_mm_per_s": -1.01, "Vzz_1e21_V_per_m2": -6.57, "asymmetry": 0, "Vzz_axis": "along c"}, "Ir3": {"isomer_shift_mm_per_s": 0.07, "quadrupole_splitting_mm_per_s": 1.56, "Vzz_1e21_V_per_m2": 10.0, "asymmetry": 0.26, "Vzz_axis": "at right angles to c"}}, "mean_isomer_shift_mm_per_s": -0.58}, "structure": {"cell": {"a": 4.481, "c": 10.921}, "sites": [["Sr", "2g", 0, 0.5, 0.2498], ["Ir", "1a", 0, 0, 0], ["Ir", "1b", 0.5, 0.5, 0], ["Ir", "2g", 0, 0.5, 0.6293], ["Sn", "1c", 0.5, 0.5, 0.5], ["Sb", "1d", 0, 0, 0.5], ["Sb", "2g", 0, 0.5, 0.867]], "relaxed_in": "r²SCAN", "starting_structure": "a calculated one from the Alexandria database"}, "ground_state": {"method": "r²SCAN", "program": "dft", "energy_above_hull_meV_per_atom": 16, "magnetic_order": "none"}, "notes_on_the_results": {"notes": ["The parameters are for atoms at rest. Velocities are for the γ ray of 73 keV. The splitting has the sign of eQVzz, for the ground level's tabulated quadrupole moment Q of +751 mb (Stone, IAEA, INDC(NDS)-0833, 2021). A site's number counts its element's sites in the structure's order.", "By Löwdin's projections in the DFT code, Ir1's d orbitals hold 8.21 electrons, and dxy + dx²−y² − (dxz + dyz)/2 − dz² is −0.20, with z along the axis of Vzz; Ir2's d orbitals hold 8.21 electrons, and dxy + dx²−y² − (dxz + dyz)/2 − dz² is −0.17, with z along the axis of Vzz; Ir3's d orbitals hold 8.29 electrons, and dxy + dx²−y² − (dxz + dyz)/2 − dz² is +0.04, with z along the axis of Vzz. These counts move charge from anions to cations, so they compare only between sites with like neighbours, and to about 0.03 electron. A positive imbalance makes Vzz more positive, but uneven p orbitals, which aren't counted, often outweigh it.", "The isomer shift is against Ir metal, from the density at the nucleus by a straight line that is fitted to the measured shifts of 7 sites. So few sites make the known error itself unsure, and five of them are complex ions, which we calculated in salts of our own choice."]}, "run_times": {"this_property": ["r²SCAN single point with electric field gradients (10 atoms, 1,800 k-points): 3.7 min on 4 vCPUs (Intel Xeon).", "r²SCAN single point with electric field gradients on a coarser k-mesh as a check (10 atoms, 784 k-points): 56 s on 4 vCPUs (Intel Xeon).", "r²SCAN single point (10 atoms, 384 k-points): 39 s on 4 vCPUs (AMD EPYC).", "Together these used 21 vCPU-minutes."]}}